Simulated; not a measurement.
{"formula": "InGaBr2", "space_group": "P2_1/m", "property": "band gap", "method": {"name": "HSE06, without phonons or spin–orbit coupling, but for the values that name the coupling", "program": "dft", "known_error": "In our tests on 31 oxides and halides of Zn, Cd, Ga, In, Ge, Sn or Sb, HSE06's gap was nearly always narrower than the measured one, by 0.55 eV on average."}, "notes": ["HSE06's band edges were sought on its k-mesh, at points where the ground state's bands lie at or near their edges, and where its own levels pointed to a narrower gap. So a place that symmetry doesn't fix is usually taken from those bands, and is only rough.", "Coordinates of k are in the reciprocal axes of the conventional cell."], "values": {"band_gap_eV": 1.38, "gap_type": "indirect", "valence_top_at": "near k = (0.25, 0, −0.11)", "conduction_bottom_at": "near k = (0.5, 0.33, 0)", "least_direct_gap_eV": 1.75, "least_direct_gap_at": "near k = (0.5, 0.32, 0)", "band_gap_with_spin_orbit_eV": 1.37}, "structure": {"cell": {"a": 6.343, "b": 4.336, "c": 8.99, "beta": 111.13}, "sites": [["In", "2e", 0.1853, 0.25, 0.2964], ["Ga", "2e", 0.2346, 0.25, 0.801], ["Br", "2e", 0.6985, 0.25, 0.4176], ["Br", "2e", 0.6967, 0.25, 0.9308]], "relaxed_in": "r²SCAN+rVV10", "starting_structure": "a calculated one from the Alexandria database"}, "ground_state": {"method": "r²SCAN+rVV10", "program": "dft", "energy_above_hull_meV_per_atom": 73, "band_gap_eV": 1.13, "magnetic_order": "none"}, "notes_on_the_results": {"notes": ["The gap with spin–orbit coupling is HSE06's, less the 0.01 eV that the coupling takes from the gap in r²SCAN on this structure."]}, "run_times": {"this_property": ["HSE06 single point with band energies (8 atoms, 72 k-points, bands at 4 k-points): 15 s on 16 vCPUs (AMD EPYC).", "r²SCAN single point, 2 runs (8 atoms): 7 s (36 k-points) and 17 s (180 k-points) on 4 vCPUs (Intel Xeon).", "r²SCAN single point with band energies, 3 runs (8 atoms, 36 k-points): from 13 s (bands at 33 k-points) to 17 s (bands at 110 k-points) on 4 vCPUs (Intel Xeon), summing to 45 s.", "r²SCAN+SOC single point with band energies (8 atoms, 36 k-points, with a search for the band edges over many further k-points): 12 s on 16 vCPUs (Intel Xeon).", "Together these used 12 vCPU-minutes.", "Of these, the runs added for a study of the band edges with spin–orbit coupling (methods run: r²SCAN, r²SCAN+SOC) used 7.8 vCPU-minutes.", "A calculation may also rest on runs that weren't added for it."]}}